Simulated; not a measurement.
{"reaction": "AsCl3 + HF → AsFCl2 + HCl", "what": "Exchange of Cl in arsenic trichloride with HF, in the gas", "about": "Each species is calculated as one uncharged molecule in vacuum, in its lowest form found, whatever its form in a real solid, liquid or vapour. Molecules are chosen to fill series, and some have never been made.", "series": ["Exchange of Cl in MCl3 with HF, in the gas", "Exchange of X in AsX3 with HF, in the gas", "Exchange of Cl in AsCl3 with a co-reactant, in the gas"], "method": {"program": "The DFT code, in Gaussian basis sets, with all electrons and scalar relativity (X2C).", "structures": "Shapes, conformers and spins were searched with the learned potential OrbMol-v2. The lowest few of each spin were then relaxed in PBE0-D3(BJ), which also gave the harmonic vibrations. That used x2c-TZVPPall on C and H, and the energies' basis on other atoms.", "energies": "Single points on those structures, each with a search for lower electronic states, in x2c-TZVPPall (quadruple zeta from K on) with added diffuse functions, and with no counterpoise correction. Open shells are unrestricted, and so is a singlet where that lowers it. Each species has the spin that is lowest in ωB97M-V, which is the main method. ωB97M(2) is a double hybrid.", "CCSD(T)": "On restricted Hartree–Fock orbitals, in x2c-TZVPPall, plus MP2's change on going to x2c-QZVPPall with added diffuse functions. Hf to Hg instead have cc-pwCVTZ-PP and cc-pwCVQZ-PP, with core potentials. The valence is correlated, with any shells just under it, and the rest is frozen. It isn't extrapolated to a complete basis.", "thermal_terms": "An ideal gas at 1 bar, of rigid rotors with PBE0-D3(BJ)'s unscaled harmonic vibrations. The entropy of modes under about 100 cm⁻¹ is damped by Grimme's formula. Only one conformer counts, so entropies and free energies of floppy molecules are rough. All the methods share these terms, and the spin–orbit shift.", "charges_and_bond_orders": "Intrinsic charges and spin populations come from the DFT code's own form of intrinsic atomic orbitals, and bond orders are Wiberg–Mayer indices in similar orbitals.", "spin_orbit_coupling": "Only degenerate radicals' first-order lowering is counted, from their PBE0 orbitals, or for a free atom from the DFT code's built-in PBE atom."}, "check_against_measurements": "On 30 measured exchange enthalpies (nearly all the mean, per ligand, of replacing all of a centre's halides, methyls or hydrides with HF or water), ωB97M-V is off by a mean of 5 kJ/mol (11%), and passes the marks that were set beforehand. Its changes between like molecules are 19% off, and 58 of the 58 clear ones have the right sign. The other methods' mean errors are PBE0-D3(BJ) 15% on 32, r²SCAN-D4 10% on 32, ωB97M(2) 9.7%, CCSD(T) 7.6%. Cases that the two ωB97M functionals were probably fitted to don't count for those.", "check_of_the_search": "Of 139 random reactions that were searched again, with 2.5 times the effort and other random starts, 0 of 263 species and 2 of 32 saddles came out over 4 kJ/mol lower. The largest fall in a barrier was 41 kJ/mol (13%). The reaction enthalpies moved by a mean of 0.1 kJ/mol (0.04%). That leaves out 1 whose repeat hadn't ended.", "products_less_reactants": {"enthalpy_at_298_K_kJ_per_mol": {"ωB97M-V": -2.0, "PBE0-D3(BJ)": 8.2, "r²SCAN-D4": -1.1, "ωB97M(2)": -2.3, "CCSD(T)": 4.8}, "agreement": "The 5 values leave its sign open, as at least one is within 4 kJ/mol of zero. They span 11 kJ/mol.", "its_parts_kJ_per_mol": {"ωB97M-V electronic energy": 3.4, "spin–orbit shift": 0.0, "PBE0-D3(BJ) zero-point energy": -4.4, "heating to 298 K": -1.0}, "PBE0-D3(BJ)_entropy_at_298_K_J_per_mol_K": 10, "ωB97M-V_Gibbs_energy_at_1_bar_kJ_per_mol": {"298 K": -5, "500 K": -7, "700 K": -9}, "D3(BJ)_dispersion's_part_of_PBE0's_value_kJ_per_mol": 3.8}, "barrier": {"path": "One step, in the reactant's spin, in which one molecule of the co-reactant binds to the centre, and passes a hydrogen to the leaving ligand's donor atom. No other mechanism was searched, and one may be faster. Any complex of the two reactants isn't calculated here. Where a Lewis acid meets a base such as NH3 or H2O, the barrier from their complex can be higher by 100 kJ/mol or more.", "search": "It's the lowest found in 16 tries with the learned potential OrbMol-v2, refined in PBE0-D3(BJ). It was followed downhill to both sides in PBE0-D3(BJ) too.", "check_against_measurements": "This kind of step is unchecked, as the check had no such case. A check on 9 measured activation energies (of β-hydride elimination from alkyls of B, Al and Ga, and of the decay of SiH4, Si2H6 and GeH4) missed its marks, as only 5 gave a saddle in PBE0. With ωB97M-V added for such saddles, 9 of the same cases give one, and ωB97M-V is off by a mean of 10 kJ/mol (6.3%), and most on Si2H6, whose saddle lies under its products. Its changes between like molecules are 83% off, and too few are clear for a verdict.", "from_the_separate_reactants_to_the_saddle_without_tunnelling": {"enthalpy_at_298_K_kJ_per_mol": {"ωB97M-V": 101.4, "PBE0-D3(BJ)": 96.5, "r²SCAN-D4": 84.5, "ωB97M(2)": 108.9, "CCSD(T)": 115.1}, "agreement": "The 5 values agree on its sign. They span 31 kJ/mol, or 30% of ωB97M-V's.", "its_parts_kJ_per_mol": {"ωB97M-V electronic energy": 102.5, "spin–orbit shift": 0.0, "PBE0-D3(BJ) zero-point energy": 3.5, "heating to 298 K": -4.6}, "PBE0-D3(BJ)_entropy_at_298_K_J_per_mol_K": -128, "ωB97M-V_Gibbs_energy_at_1_bar_kJ_per_mol": {"298 K": 140, "500 K": 167, "700 K": 194}, "D3(BJ)_dispersion's_part_of_PBE0's_value_kJ_per_mol": -4.2}, "saddle_in_PBE0-D3(BJ)": {"imaginary_wavenumber_cm⁻¹": 149, "breaking": [{"bond": "F–H", "length_Å": 0.987, "order": 0.55}, {"bond": "As–Cl", "length_Å": 2.519, "order": 0.49}], "forming": [{"bond": "Cl–H", "length_Å": 1.816, "order": 0.25}, {"bond": "As–F", "length_Å": 2.218, "order": 0.23}], "moving_hydrogen's_intrinsic_charge_e": 0.43, "centre's_intrinsic_charge_e": 0.96, "atoms_Å": "As 0.000 0.000 0.000; Cl -0.466 0.696 -1.962; Cl 2.052 -0.692 -0.426; Cl -1.474 1.717 1.106; F 1.122 1.823 0.581; H 0.270 2.187 0.920"}}, "rates": {"method": "Transition-state theory for this one path, with no tunnelling or recrossing, for a free precursor molecule in 100 Pa of the co-reactant. It's capped where the step or its reverse would outrun the collisions of hard spheres 5 Å across. Where the two bind by over about 90 kJ/mol, most of the precursor can be held as their complex, and reacts more slowly than this. It's the forward rate alone, in the high-pressure limit, so a small molecule at a reactor's pressure can be far slower, and a surface far faster. The rates aren't checked against measurements, and an error of 10 kJ/mol changes one 8-fold at 300 °C. The methods share their entropies, whose error can be tenfold too, and isn't in the spread.", "200 °C": {"log10_of_the_rate_per_s": {"ωB97M-V": -8.0, "PBE0-D3(BJ)": -7.5, "r²SCAN-D4": -6.1, "ωB97M(2)": -8.8, "CCSD(T)": -9.5}, "spread_across_methods_in_powers_of_ten": 3.4, "in_ωB97M-V": {"set_by": "the saddle", "ΔH_kJ_per_mol": 101, "log10_of_the_prefactor_of_exp(−ΔH/RT)_per_s": 3.1}}, "300 °C": {"log10_of_the_rate_per_s": {"ωB97M-V": -6.0, "PBE0-D3(BJ)": -5.6, "r²SCAN-D4": -4.5, "ωB97M(2)": -6.7, "CCSD(T)": -7.3}, "spread_across_methods_in_powers_of_ten": 2.8, "in_ωB97M-V": {"set_by": "the saddle", "ΔH_kJ_per_mol": 100, "log10_of_the_prefactor_of_exp(−ΔH/RT)_per_s": 3.1}}, "400 °C": {"log10_of_the_rate_per_s": {"ωB97M-V": -4.6, "PBE0-D3(BJ)": -4.3, "r²SCAN-D4": -3.3, "ωB97M(2)": -5.2, "CCSD(T)": -5.7}, "spread_across_methods_in_powers_of_ten": 2.4, "in_ωB97M-V": {"set_by": "the saddle", "ΔH_kJ_per_mol": 100, "log10_of_the_prefactor_of_exp(−ΔH/RT)_per_s": 3.1}}}, "species": [{"species": "AsCl3", "name": "arsenic trichloride", "formula": "AsCl3", "spin": "singlet", "starts_relaxed": {"by the learned potential": 16, "by DFT, until clearly higher": 3}, "in_PBE0-D3(BJ)": {"bonds_to_the_centre": [{"ligand": "Cl", "count": 3, "distances_Å": {"As–Cl": 2.168}, "bond_order": 0.92, "relaxed_force_constant_N_per_m": 226, "ligand's_intrinsic_charge_e": -0.27}], "angles_degrees": {"Cl–As–Cl": [99]}, "centre's_charge_e": {"intrinsic": 0.81, "Bader": 1.39}, "dipole_moment_D": 1.55, "highest_filled_level_eV": -8.65, "orbital_gap_eV": 6.75, "zero_point_energy_kJ_per_mol": 10.1, "entropy_at_298_K_J_per_mol_K": 327, "strongest_harmonic_infrared_bands_[cm⁻¹,km/mol]": [[149, 1], [191, 2], [393, 188], [421, 18]], "atoms_Å": "As 0.000 0.000 0.000; Cl -1.439 -0.730 -1.449; Cl 1.756 0.102 -1.268; Cl -0.548 2.098 0.014"}}, {"species": "HF", "name": "hydrogen fluoride", "formula": "HF", "smiles": "F", "spin": "singlet"}, {"species": "AsFCl2", "name": "dichlorofluoroarsine", "formula": "AsCl2F", "spin": "singlet", "starts_relaxed": {"by the learned potential": 16, "by DFT, until clearly higher": 3}, "in_PBE0-D3(BJ)": {"bonds_to_the_centre": [{"ligand": "F", "count": 1, "distances_Å": {"As–F": 1.729}, "bond_order": 0.7, "relaxed_force_constant_N_per_m": 413, "ligand's_intrinsic_charge_e": -0.51}, {"ligand": "Cl", "count": 2, "distances_Å": {"As–Cl": 2.162}, "bond_order": 0.94, "relaxed_force_constant_N_per_m": 234, "ligand's_intrinsic_charge_e": -0.28}], "angles_degrees": {"Cl–As–Cl": [100], "Cl–As–F": [97]}, "centre's_charge_e": {"intrinsic": 1.06, "Bader": 1.62}, "dipole_moment_D": 1.88, "highest_filled_level_eV": -8.95, "orbital_gap_eV": 7.18, "zero_point_energy_kJ_per_mol": 12.6, "entropy_at_298_K_J_per_mol_K": 324, "strongest_harmonic_infrared_bands_[cm⁻¹,km/mol]": [[208, 3], [238, 5], [401, 112], [421, 47], [684, 96]], "atoms_Å": "As 0.000 0.000 0.000; F -1.101 -0.432 -1.261; Cl 1.785 0.106 -1.215; Cl -0.502 2.101 0.099"}}, {"species": "HCl", "name": "hydrogen chloride", "formula": "HCl", "smiles": "Cl", "spin": "singlet"}], "run_times": ["search over shapes, conformers and spins, with the learned potential OrbMol-v2, 4 runs (2 to 4 atoms): 9 to 23 s each on 4 vCPUs (AMD EPYC).", "PBE0-D3(BJ) relaxations and vibrations, in the DFT code, 4 runs (2 to 4 atoms): 4 to 144 s each on 4 vCPUs (AMD EPYC).", "single points in four functionals, with PBE0's charges and bond orders, in the DFT code, 5 runs (2 to 6 atoms): 8 to 56 s each on 4 vCPUs (AMD EPYC).", "CCSD(T) in a triple-zeta basis, and MP2 in a quadruple-zeta one, in the DFT code, 3 runs (4 to 6 atoms): 9 to 45 s each on 8 vCPUs (AMD EPYC).", "CCSD(T) in a triple-zeta basis, and MP2 in a quadruple-zeta one, in the DFT code, 2 runs (2 atoms): 3 s each on 4 vCPUs (AMD EPYC).", "search for the saddle point, with the learned potential OrbMol-v2 (6 atoms): 55 s on 4 vCPUs (AMD EPYC).", "PBE0-D3(BJ) saddle search and vibrations, in the DFT code (6 atoms): 338 s on 4 vCPUs (AMD EPYC)."]}